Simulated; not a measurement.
{"formula": "MgTiRhIn", "space_group": "P4mm", "property": "relaxed structure and formation energy", "method": {"name": "r²SCAN", "program": "dft", "known_error": "On alloys and other crystals with few anions or none in our tests, it missed measured formation enthalpies by 0.05 eV per atom and volumes by 1.5% on average. Its competing phases and elements may have used any of our builds. Put on one zero, their energies agreed within 0.13 meV per atom in nine of ten, but about one magnetic run in fifty ended in another state."}, "notes": ["A learned potential took the relaxation's first steps, and DFT finished it. No distortion of lower symmetry was looked for, except any that an order of spins or orbitals brings, so the crystal may be unstable against one.", "The hull is built from a list of measured and predicted phases of these elements, in the same method. Most of those were relaxed by a learned potential and then loosely by DFT, which in a few left the potential's cell as it was.", "In our tests the cohesive energies of 22 transition metals missed by 0.4 eV per atom on average, and a compound carries its elements' errors in proportion.", "The states at the Fermi level are averaged over about 0.1 eV.", "Our list of phases has no other structure of this formula, so none was compared."], "caution": "Some of these results are doubtful; see the notes after them.", "structure": {"cell": {"a": 3.066, "c": 7.531}, "sites": [["Mg", "1a", 0, 0, 0], ["Ti", "1a", 0, 0, 0.4179], ["Rh", "1b", 0.5, 0.5, 0.2279], ["In", "1b", 0.5, 0.5, 0.6931]], "relaxed_in": "r²SCAN", "before_relaxation": {"source": "a calculated one from the Alexandria database", "space_group": "P4mm", "cell": {"a": 3.079, "c": 7.605}, "sites": [["Mg", "1a", 0, 0, 0], ["Ti", "1a", 0, 0, 0.4186], ["Rh", "1b", 0.5, 0.5, 0.2282], ["In", "1b", 0.5, 0.5, 0.6924]]}}, "values": {"formation_energy_eV_per_atom": -0.507, "energy_above_hull_meV_per_atom": 17, "cohesive_energy_eV_per_atom": 4.07, "band_gap_eV": 0.0, "states_at_fermi_level_per_eV_per_atom": 0.25, "unenhanced_sommerfeld_coefficient_mJ_per_K2_per_mol_of_atoms": 0.58, "density_g_per_cm3": 6.8, "volume_Å3_per_atom": 17.7, "magnetic_order": "antiferromagnetic", "kind_of_order_is_decided_in_this_method": false, "net_moment_μB_per_formula_unit": 0.0, "dimensions_of_bonding": 3, "is_polar": true, "nearest_neighbours_Å": {"Ti–Rh": 2.6, "Mg–Rh": 2.77, "Ti–In": 3.0}, "neighbours": {"Mg": "4 Rh at 2.77 Å, 4 Mg at 3.07 Å, 1 Ti at 3.15 Å and 4 In at 3.17 Å", "Ti": "4 Rh at 2.60 Å, 4 In at 3.00 Å, 4 Ti at 3.07 Å and 1 Mg at 3.15 Å", "Rh": "4 Ti at 2.60 Å, 4 Mg at 2.77 Å and 4 Rh at 3.07 Å", "In": "4 Ti at 3.00 Å, 4 In at 3.07 Å and 4 Mg at 3.17 Å"}, "shortest_distances_of_other_pairs_Å": {"Rh–In": 3.5}, "lowest_mixture_of_other_formulas": [{"formula": "MgTiRh2", "space_group": "P4/mmm", "share_of_atoms": 0.409, "formation_energy_eV_per_atom": -0.838, "structure_is_from": "OQMD"}, {"formula": "Ti5Rh2In4", "space_group": "Pbam", "share_of_atoms": 0.25, "formation_energy_eV_per_atom": -0.49, "structure_is_by_analogy": true}, {"formula": "Mg2In", "space_group": "P-62m", "share_of_atoms": 0.222, "formation_energy_eV_per_atom": -0.13, "structure_is_from": "the Materials Project"}, {"formula": "Ti2In5", "space_group": "P4/mbm", "share_of_atoms": 0.119, "formation_energy_eV_per_atom": -0.251, "structure_is_from": "the Materials Project"}], "energy_above_that_mixture_meV_per_atom": 17}, "notes_on_the_results": {"notes": ["The formation energy is relative to hcp Mg, ω-Ti (lower in r²SCAN than its usual form), fcc Rh and tetragonal In.", "The magnetic order is undecided, since the lowest states are too close to rank with confidence. DFT often gives a metal weak moments that the real one lacks, so this one's may not be real.", "It has no gap, as the valence and conduction bands overlap, by at least 0.35 eV."]}, "run_times": {"relaxation_and_ground_state": ["The learned potential PET-MAD, first guess at the structure, which DFT may not use (4 atoms): 16 s on 4 vCPUs (AMD EPYC).", "r²SCAN single point, 12 runs: from 6 s (4 atoms, 432 k-points, light settings) to 30 s (8 atoms, 216 k-points, spin-polarised, light settings) on 4 vCPUs (AMD EPYC), summing to 3.0 min.", "r²SCAN single point (8 atoms, 1,452 k-points, spin-polarised): 17 s on 16 vCPUs (AMD EPYC).", "r²SCAN relaxation (4 atoms, 576 k-points, 6 steps): 15 s on 4 vCPUs (AMD EPYC).", "r²SCAN relaxation, 3 runs (4 atoms, 2,904 k-points): from 14 s (5 steps) to 34 s (spin-polarised, 6 steps) on 16 vCPUs (AMD EPYC), summing to 63 s.", "r²SCAN single point with band energies, 4 runs (8 atoms, 1,452 k-points, spin-polarised): from 20 s (bands at 14 k-points) to 38 s (bands at 522 k-points) on 16 vCPUs (AMD EPYC), summing to 1.8 min.", "Together these used 64 vCPU-minutes."]}}